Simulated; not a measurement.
{"step": "AlHF2* → AlHF* + F*", "face": "W(110)", "about": "Part of a network of reactions for the thermal atomic layer deposition of W on itself. The slab was cut from the crystal at rev-vdW-DF2's lattice (a = 3.172 Å), and is 6.7 Å thick, with its lowest 50% of atoms held. In rev-vdW-DF2's tests of this slab with Cl, CO and an adatom, a finer k-mesh than the energies' moved an energy of adsorption by up to 0.04 eV (2.1%), a wider cell (where the site was the same) by 0.010 eV (0.5%), and more held layers by 0.02 eV (0.8%), where the percentages are of those energies' mean size.", "method": "Plane-wave PAW DFT in our DFT code. rev-vdW-DF2 made the structures and vibrations, from starts that learned potentials proposed, and r²SCAN+rVV10, optB88-vdW and RPBE are single points on those structures. optB88-vdW is close kin to rev-vdW-DF2, so their agreement shows little, and RPBE has no dispersion, so it binds large fragments too weakly. A star marks what is adsorbed. Each fragment is alone in its cell on a clean face, where a film that grows is crowded and rough. Energies are electronic, with no zero-point energy unless they say so. The slab is W64, with its lowest 32 atoms held, in a cell of 1.14 nm² by 22.5 Å, with a dipole correction. Its k-mesh is 3×3 for structures and 3×3 for energies, which are extrapolated from a Gaussian smearing of 0.2 eV. Each energy had a search for lower electronic states. rev-vdW-DF2's also tested for a magnet, and the other methods have spin only where it found one. Wavenumbers are with the slab held still, so by the reduced mass the stretch of a bond to one of its atoms is too low, by up to about half where that atom is much the lighter. Reactants and products are each at their lowest found, and apart, from runs that aren't among those timed here. Free molecules and solids were relaxed in rev-vdW-DF2 too, in cells and meshes of their own, and each method has one cutoff for them and the slab. Atoms count as bonded within 1.22 times the sum of their covalent radii plus 0.1 Å, and hollows of different stacking aren't told apart.", "search": "The learned potential PET-MAD began 18 scans and 40 guesses with the bonds half made, and refined the lowest, which it also tried at 24 other places. Another learned potential climbed from 32 copies of the lowest tops. DFT tried 3 of the lowest paths, and a lower one may exist. Moves between sites and conformers are taken to be faster than the step. One calculator jumped between all these structures, which is the likely cause of any warning on its trajectory's energy.", "known_errors": ["Against 15 barriers of small molecules on Ru, Rh, Ir and NiAl, derived from measurements (three are those of functionals that match molecular beams, one of them RPBE), the mean absolute error was 0.41 eV (46% of the mean size) in rev-vdW-DF2, 0.50 (55%) in r²SCAN+rVV10, 0.35 (39%) in optB88-vdW and 0.16 (18%) in RPBE. On average rev-vdW-DF2 put the 7 from the gas 0.56 eV (77%) too low, the 5 splittings on the surface 0.29 eV (31%) too low and the 3 recombinations 0.28 eV (22%) too high. In rev-vdW-DF2, 29 differences between them of over 0.2 eV (0.87 on average) were 58% off, and 86% had the right sign. So rev-vdW-DF2 missed our pass mark (0.2 eV and 25%, with differences under 50% off and 85% right in sign). RPBE met it. Trends between faces are barely tested. No measured case had a halogen, a precursor or a large ligand, or was on Mo or a silicide.", "In all 26 whole reactions that were checked against tabulated enthalpies (of metal halides, carbonyls and RuO₄), all four methods put the way from the gaseous precursor to the film too far uphill, by a mean 1.6 to 1.9 eV a molecule (47% to 57% of the mean size). Their spread doesn't show this error, and how it's shared among the steps is unknown.", "A random 162 steps were searched again on PET-MAD alone, about three times as hard and from another seed. In rev-vdW-DF2 its top was over 0.1 eV lower (about 14% of a typical barrier) in 24, and that much higher in 11. Only 10 of the lower ones were converged saddles that lead to the products, and those were at most 0.5 eV lower.", "As a test of the program alone, VASP made r²SCAN+rVV10 single points on the same structures for 1099 steps of smaller fragments without spin. Its barriers differed from our DFT code's by a mean 0.004 eV (0.6% of their mean size), and by at most 0.03."], "outcome": "The top is a saddle that was converged on DFT's forces, with a negative curvature along its mode. DFT relaxations from its two sides gave the structures before and after it. Those could stop at 0.05 eV/Å, so either may be a shelf and no true minimum.", "top_above_the_reactants_eV": {"rev-vdW-DF2": 0.54, "r²SCAN+rVV10": 0.57, "optB88-vdW": 0.58, "RPBE": 0.51, "range": "0.07 eV, 13% of their mean size (0.04 eV without RPBE)"}, "top_above_the_free_molecule_eV": {"rev-vdW-DF2": -1.95, "r²SCAN+rVV10": -2.36, "optB88-vdW": -1.87, "RPBE": -1.44, "range": "0.92 eV, 48% of their mean size (0.49 eV without RPBE)", "signs": "agree"}, "reaction_energy_eV": {"rev-vdW-DF2": 0.34, "r²SCAN+rVV10": 0.32, "optB88-vdW": 0.39, "RPBE": 0.36, "range": "0.07 eV, 20% of their mean size (0.07 eV without RPBE)", "signs": "agree"}, "rates": {"about": "By transition-state theory, at kT/h over the highest in free energy of the top and the two sides, with no tunnelling, diffusion or count of equivalent paths. Where two fragments meet, a constant is per site, and is to be multiplied by both coverages. The adsorbate's atoms vibrate harmonically on a rigid slab, with imaginary modes and those under 50 cm⁻¹ raised to that, which understates the entropy of what is loosely bound.", "°C": [200, 300, 400], "forward": {"rev-vdW-DF2_zero_point_change_to_the_top_eV": -0.02, "rev-vdW-DF2_prefactor_over_the_top_at_300_°C_per_s": "7.5e+12", "log10_rate_constant_per_s": {"rev-vdW-DF2": [7.3, 8.3, 9.0], "r²SCAN+rVV10": [7.0, 8.1, 8.8], "optB88-vdW": [6.9, 8.0, 8.7], "RPBE": [7.6, 8.6, 9.2], "range": [0.7, 0.6, 0.5], "range_without_RPBE": [0.4, 0.3, 0.3]}}, "backward": {"rev-vdW-DF2_zero_point_change_to_the_top_eV": -0.01, "rev-vdW-DF2_prefactor_over_the_top_at_300_°C_per_s": "2.7e+12", "log10_rate_constant_per_s": {"rev-vdW-DF2": [10.4, 10.7, 11.0], "r²SCAN+rVV10": [9.9, 10.3, 10.7], "optB88-vdW": [10.4, 10.8, 11.0], "RPBE": [10.9, 11.2, 11.4], "range": [1.0, 0.9, 0.7], "range_without_RPBE": [0.5, 0.5, 0.3]}}, "from_the_gas": {"about": "Of an ideal gas that is trapped at every collision, and then either leaves or takes this step, on 15 sites a nm².", "collisions_per_site_and_s_at_10_Pa": [9900.0, 9000.0, 8300.0], "log10_chance_per_collision": {"rev-vdW-DF2": [0.0, 0.0, 0.0], "r²SCAN+rVV10": [0.0, 0.0, 0.0], "optB88-vdW": [0.0, 0.0, 0.0], "RPBE": [0.0, 0.0, 0.0], "range": [0.0, 0.0, 0.0], "range_without_RPBE": [0.0, 0.0, 0.0]}}}, "in_rev-vdW-DF2": {"apart": {"AlHF2*": "Al to 3 W; F to 1 W; H to 1 W", "AlHF*": "Al to 4 W; H to 1 W", "F*": "F to 2 W"}, "along_the_path": {"before": {"eV_against_the_top_on_the_structures_mesh": -0.48, "parting_Al1–F2_Å": 1.79, "bonded": "Al to 3 W; F to 1 W; H to 1 W"}, "top": {"eV_against_the_top_on_the_structures_mesh": 0.0, "parting_Al1–F2_Å": 3.18, "bonded": "Al to 4 W; F to 1 W; H to 1 W"}, "after": {"eV_against_the_top_on_the_structures_mesh": -0.22, "parting_Al1–F2_Å": 3.59, "bonded": "Al to 4 W; F to 2 W; H to 1 W"}}, "at_the_top": {"bonds_to_the_slab_Å": {"Al1–W(s)": [2.62, 2.68, 2.86, 3.18], "F2–W(s)": [1.96], "H4–W(s)": [1.82]}, "own_bonds_Å": {"Al1–F3": 1.66, "Al1–H4": 1.83}, "bader_charge_e": -0.48, "bader_charges_e": {"Al1": 1.64, "F2": -0.68, "F3": -0.87, "H4": -0.57}, "work_function_eV": {"clean": 5.02, "with_it": 5.6}, "d_band_centre_of_the_bonded_atoms_when_clean_eV": 0.0, "largest_move_of_a_slab_atom_Å": 0.16, "wavenumbers_cm-1": "76i 64 94 112 132 198 233 372 495 825 979 1587", "structure_Å": "Al1 0.00 0.00 2.11; F2 2.75 -1.59 1.97; F3 -0.12 -0.10 3.76; H4 1.51 1.00 1.83; W(s) -0.70 -1.51 0.01; W(s) -1.62 1.11 0.03; W(s) 2.02 -1.49 0.16; W(s) 1.16 1.16 0.06"}}, "notes": ["No barrier was sought between the gas and its adsorbed state."], "run_times": ["a search for a fragment's poses with the learned potential PET-MAD (68 atoms): 318 s on 16 vCPUs (AMD EPYC).", "a search for a step's saddles with the learned potential PET-MAD (68 atoms): 413 s on 16 vCPUs (Intel Xeon).", "rev-vdW-DF2 search for a saddle and its ends in our DFT code, with the learned potential PET-MAD choosing the steps (68 atoms): 1,210 s on 16 vCPUs (AMD EPYC).", "rev-vdW-DF2 relaxation of a slab in our DFT code (64 atoms): 78 s on 16 vCPUs (Intel Xeon).", "rev-vdW-DF2 single point on a slab in our DFT code, with a search for lower electronic states, 3 runs (64 to 68 atoms): 35 to 337 s each on 16 vCPUs (AMD EPYC).", "r²SCAN+rVV10 single point on a slab in our DFT code, with a search for lower electronic states, 2 runs (64 to 68 atoms): 143 to 196 s each on 16 vCPUs (AMD EPYC, Intel Xeon).", "optB88-vdW single point on a slab in our DFT code, with a search for lower electronic states, 2 runs (64 to 68 atoms): 55 to 75 s each on 16 vCPUs (AMD EPYC).", "RPBE single point on a slab in our DFT code, with a search for lower electronic states, 2 runs (64 to 68 atoms): 36 to 75 s each on 16 vCPUs (AMD EPYC, Intel Xeon).", "searches for saddles and their ends with a learned potential, and not DFT (68 atoms): 14 s on one shared H100.", "rev-vdW-DF2 force constants of an adsorbate by finite differences in our DFT code (68 atoms): 660 s on 16 vCPUs (AMD EPYC)."]}